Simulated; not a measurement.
{"material": "amorphous SiO₂/largely crystalline HfO₂ with an oxide layer of 75% B and 25% Sn", "family": "dipole layers between amorphous silica and largely crystalline hafnia", "design": {"dopant": "Sn", "codopant": "B", "share": 75}, "added_cations_1e14_per_cm2": {"B": 5.44, "Sn": 1.81}, "method": "Learned potentials made this structure. NEP89 quenched the two films, and PET-MAD relaxed them, and then, with every mass set to 25 u, melted the middle of the stack at 5000 K, held it at 3200 K for 4.5 ps, cooled it to 1400 K in 9 ps and then to 100 K, and relaxed it. r²SCAN at 500 eV (PAW, Γ point, dipole correction) then relaxed it for up to 12 steps, towards 0.12 eV/Å. Atoms tagged 0 stayed where the potentials put them, and those tagged 2 moved as one body. The undoped stacks' and crystalline oxides' values were calculated beforehand in the DFT code, with the same PAW files. A threshold shift is the vacuum step of a blank, which is the same stack with a layer of HfO₂, less this stack's.", "check_against_measurements": "This method missed its check: for six elements, differences between mean shifts were 0.32 V off, where 0.25 was allowed and predicting no change gives 0.44. That supports a large change's direction, and not its size. The other quantities are unchecked. No measured shift was compared for B. No measured shift was compared for Sn.", "limits": "There is no silicon channel, gate metal or fixed charge, and the layer was put at the interface by hand. The potentials have no explicit long-range electrostatics. PET-MAD's energies favour large dipoles more than r²SCAN's do, so it probably exaggerates differences between layers. The slab's free faces can set its gap. The melt's height is fixed by an assumed volume for each oxide, which the added thickness mostly repeats.", "note": "This is one small glass. Its step scatters from glass to glass by 0.6 to 1.2 V, depending on the layer, so only the mean of many is a prediction. A state's shares are as the DFT code divides it among the atoms, and another division would give other shares.", "zero_of_the_shifts": "The blank only adds HfO₂ to HfO₂, which should shift nothing, yet its vacuum step lies 0.26 ± 0.05 V from that of the stack with no layer, for an unknown cause. So the zero of these shifts is unsure by about that much, and those from the blank were mostly more negative than the measured ones. This layer's mean shift is negative from the blank and positive from the stack with no layer, so the calculation doesn't show which way it moves a threshold.", "threshold_shift_of_all_cells_V": {"mean": -0.013, "standard_error": 0.08, "cells": 111, "mean_from_the_stack_with_no_layer": 0.24}, "left_out_of_the_mean_because": "the gap was under 0.2 eV", "r2SCAN": {"vacuum_step_hafnia_less_silica_eV": -0.204, "slab_gap_eV": 0.025, "highest_filled_state_shares": {"O": 0.96, "Si": 0.0, "Hf": 0.04, "Sn": 0.0, "B": 0.0}, "lowest_empty_state_shares": {"O": 0.55, "Si": 0.01, "Hf": 0.02, "Sn": 0.42, "B": 0.01}, "threshold_shift_V": -1.637, "largest_force_left_eV_per_angstrom": 0.119, "dopants": {"B": {"effective_coordination_number": 2.96, "oxygen_bond_angstrom": 1.376, "share_of_its_oxygens_on_Si": 0.24, "share_of_its_oxygens_on_Hf": 0.65}, "Sn": {"effective_coordination_number": 4.78, "oxygen_bond_angstrom": 2.045, "share_of_its_oxygens_on_Si": 0.12, "share_of_its_oxygens_on_Hf": 0.88}}, "Si_O_Si_bridges": 45, "oxygens_on_one_Si": 6, "O_O_bonds": 0}, "structure_from_the_learned_potentials": {"cell_angstrom": [10.5, 10.5, 29.0], "elements": "O Si O Si O O Si Si O Si O Si O O O O Si O O O O Si Si O O O Si O O O O O Si O O O O Si O O O O Si O O Si Si Si O O O Si O O Si O O O O O O Si Si O O O O O Si Si Si Si O Hf O O Hf O O O Hf Hf O O O Hf O Hf O Hf O O Hf O O O O Hf O O O O O Hf Hf O O Hf Hf O O Hf Hf O Hf O O Hf O O O O O O O O Hf O Hf O Hf O O O O O O Hf O O O Hf Hf Hf O O O O Sn B O B B O O O O O B O Sn O B O B", "tags": "001110000111110001010111100110010101011101101011111100110110000000000011112222222112121111212222121111112121222222222121111222211122121211112111111111111111111111111", "positions_angstrom": [[10.264, 2.8, 5.411], [2.263, 7.018, 6.955], [5.869, 3.273, 9.882], [7.359, 0.142, 11.929], [3.444, 6.298, 10.877], [3.798, 2.827, 8.2], [10.419, 5.594, 7.451], [8.931, 3.667, 5.92], [3.517, 6.931, 5.952], [6.321, 4.5, 10.861], [4.549, 1.059, 10.088], [4.39, 2.631, 9.692], [2.399, 4.639, 12.661], [4.898, 9.01, 10.667], [2.628, 7.058, 8.536], [5.298, 7.05, 7.776], [6.586, 6.3, 8.368], [8.849, 10.192, 12.381], [7.691, 7.498, 8.433], [8.956, 6.501, 10.62], [1.378, 5.684, 6.772], [10.223, 0.573, 12.241], [4.899, 8.959, 12.327], [9.03, 2.538, 9.892], [0.406, 0.384, 10.781], [4.754, 1.205, 6.259], [3.985, 2.627, 6.596], [7.063, 10.34, 10.365], [2.469, 9.856, 15.094], [5.816, 10.239, 8.229], [1.142, 0.468, 6.041], [5.127, 4.709, 11.962], [9.658, 3.0, 8.481], [3.48, 9.65, 12.745], [2.437, 2.69, 6.047], [3.932, 1.522, 15.789], [10.167, 6.987, 8.227], [10.266, 6.24, 11.558], [3.343, 3.504, 10.571], [6.162, 9.944, 12.763], [7.506, 3.908, 5.133], [1.839, 8.62, 10.512], [5.538, 10.27, 9.824], [3.308, 9.922, 7.351], [9.795, 2.155, 12.346], [5.055, 7.336, 6.189], [0.628, 9.551, 9.924], [9.067, 7.473, 9.308], [6.389, 5.787, 9.883], [7.322, 1.76, 11.981], [9.657, 8.858, 9.86], [3.539, 4.801, 11.54], [1.452, 8.335, 6.447], [1.031, 9.946, 8.448], [2.269, 7.101, 10.1], [0.842, 10.48, 13.221], [5.306, 8.948, 5.965], [0.965, 6.251, 10.475], [7.776, 4.17, 11.523], [5.923, 6.235, 5.323], [10.247, 4.506, 8.633], [1.723, 9.815, 7.026], [6.281, 4.722, 5.895], [6.855, 5.044, 7.384], [4.933, 3.802, 5.967], [8.547, 2.899, 7.302], [9.44, 5.187, 6.229], [0.447, 2.175, 7.896], [0.943, 2.064, 6.326], [4.836, 10.209, 6.924], [2.405, 0.002, 13.634], [8.53, 2.72, 11.448], [9.072, 3.225, 19.796], [7.516, 4.008, 18.826], [0.655, 6.492, 23.803], [0.65, 8.934, 23.865], [9.404, 2.546, 23.442], [2.4, 6.541, 21.845], [4.15, 6.491, 23.802], [2.401, 1.294, 21.861], [2.4, 7.787, 23.434], [2.371, 1.156, 19.629], [5.192, 0.164, 17.718], [9.401, 9.266, 22.052], [6.272, 2.568, 18.857], [5.903, 2.546, 23.442], [3.968, 0.009, 20.212], [4.017, 9.124, 18.761], [7.904, 10.471, 20.053], [1.778, 8.863, 16.772], [5.898, 6.545, 21.844], [2.849, 1.563, 13.704], [0.654, 5.128, 22.326], [2.401, 4.012, 22.045], [7.652, 8.934, 23.867], [0.652, 3.69, 23.861], [6.171, 5.489, 18.01], [9.401, 7.79, 23.435], [6.124, 8.49, 18.845], [3.998, 7.639, 20.052], [1.962, 7.858, 18.545], [0.843, 5.168, 20.106], [2.355, 10.368, 18.084], [0.187, 4.04, 18.582], [4.152, 10.38, 22.343], [8.663, 1.233, 17.896], [9.404, 6.542, 21.848], [2.745, 5.276, 15.858], [7.653, 10.382, 22.345], [5.903, 4.016, 22.047], [7.653, 1.248, 23.82], [2.402, 2.544, 23.443], [0.652, 10.38, 22.343], [9.405, 4.012, 22.043], [7.655, 5.128, 22.324], [0.655, 1.247, 23.819], [4.15, 8.932, 23.863], [9.508, 1.242, 19.753], [4.153, 1.246, 23.818], [3.908, 6.094, 17.625], [8.669, 6.149, 15.06], [7.439, 5.442, 20.196], [4.266, 5.224, 20.166], [5.903, 9.27, 22.055], [7.655, 3.691, 23.857], [5.902, 1.298, 21.861], [5.901, 7.788, 23.434], [8.098, 9.436, 16.678], [10.34, 7.045, 14.729], [10.388, 7.328, 12.76], [4.151, 5.128, 22.326], [2.401, 9.267, 22.052], [0.714, 2.209, 18.804], [9.402, 1.293, 21.862], [0.601, 0.124, 20.254], [7.65, 6.494, 23.798], [3.395, 2.527, 18.691], [2.565, 6.158, 19.425], [4.707, 4.177, 16.623], [1.652, 4.981, 17.634], [4.151, 3.689, 23.859], [8.352, 2.346, 16.037], [7.139, 10.295, 18.204], [5.769, 6.658, 19.784], [2.588, 3.388, 15.224], [4.119, 6.138, 14.646], [6.577, 1.786, 16.304], [6.468, 5.906, 14.271], [4.795, 9.963, 15.586], [5.254, 6.495, 14.005], [9.201, 0.621, 15.346], [9.152, 9.871, 15.912], [7.623, 5.285, 14.727], [3.797, 8.587, 16.787], [1.54, 7.062, 15.854], [0.002, 4.797, 12.292], [5.191, 7.54, 13.031], [10.228, 8.938, 15.754], [3.112, 2.207, 14.911], [8.985, 3.962, 17.339], [4.88, 2.272, 17.44], [7.809, 3.94, 14.85], [1.122, 4.818, 13.134], [0.952, 5.225, 14.417], [4.954, 5.249, 17.423]]}, "structure_after_r2SCAN": {"cell_angstrom": [10.5, 10.5, 29.0], "elements": "O Si O Si O O Si Si O Si O Si O O O O Si O O O O Si Si O O O Si O O O O O Si O O O O Si O O O O Si O O Si Si Si O O O Si O O Si O O O O O O Si Si O O O O O Si Si Si Si O Hf O O Hf O O O Hf Hf O O O Hf O Hf O Hf O O Hf O O O O Hf O O O O O Hf Hf O O Hf Hf O O Hf Hf O Hf O O Hf O O O O O O O O Hf O Hf O Hf O O O O O O Hf O O O Hf Hf Hf O O O O Sn B O B B O O O O O B O Sn O B O B", "tags": "001110000111110001010111100110010101011101101011111100110110000000000011112222222112121111212222121111112121222222222121111222211122121211112111111111111111111111111", "positions_angstrom": [[10.264, 2.8, 5.411], [2.263, 7.018, 6.955], [5.885, 3.337, 9.896], [7.413, 0.276, 11.97], [3.482, 6.38, 10.882], [3.798, 2.827, 8.2], [10.419, 5.594, 7.451], [8.931, 3.667, 5.92], [3.517, 6.931, 5.952], [6.34, 4.564, 10.873], [4.581, 1.138, 10.096], [4.403, 2.705, 9.692], [2.45, 4.761, 12.685], [4.931, 9.145, 10.723], [2.628, 7.058, 8.536], [5.298, 7.05, 7.776], [6.586, 6.3, 8.368], [8.914, 10.338, 12.422], [7.691, 7.498, 8.433], [8.982, 6.584, 10.666], [1.378, 5.684, 6.772], [10.286, 0.72, 12.229], [4.955, 9.151, 12.362], [9.011, 2.548, 9.884], [0.441, 0.428, 10.78], [4.754, 1.205, 6.259], [3.985, 2.627, 6.596], [7.088, 10.451, 10.415], [2.623, 10.362, 15.174], [5.816, 10.239, 8.229], [1.142, 0.468, 6.041], [5.162, 4.783, 11.988], [9.658, 3.0, 8.481], [3.575, 9.9, 12.848], [2.437, 2.69, 6.047], [4.22, 1.996, 15.65], [10.167, 6.987, 8.227], [10.302, 6.395, 11.603], [3.371, 3.59, 10.58], [6.205, 10.133, 12.852], [7.506, 3.908, 5.133], [1.87, 8.672, 10.518], [5.575, 10.365, 9.827], [3.308, 9.922, 7.351], [9.865, 2.301, 12.298], [5.055, 7.336, 6.189], [0.638, 9.582, 9.929], [9.074, 7.5, 9.306], [6.384, 5.842, 9.893], [7.365, 1.886, 12.033], [9.666, 8.895, 9.852], [3.58, 4.889, 11.55], [1.452, 8.335, 6.447], [1.031, 9.946, 8.448], [2.288, 7.148, 10.101], [0.95, 10.733, 13.234], [5.306, 8.948, 5.965], [0.984, 6.311, 10.506], [7.817, 4.265, 11.498], [5.923, 6.235, 5.323], [10.247, 4.506, 8.633], [1.723, 9.815, 7.026], [6.281, 4.722, 5.895], [6.855, 5.044, 7.384], [4.933, 3.802, 5.967], [8.547, 2.899, 7.302], [9.44, 5.187, 6.229], [0.447, 2.175, 7.896], [0.943, 2.064, 6.326], [4.836, 10.209, 6.924], [2.5, 0.348, 13.631], [8.56, 2.82, 11.434], [9.278, 3.607, 19.818], [7.73, 4.374, 18.864], [0.931, 6.9, 23.806], [0.926, 9.342, 23.868], [9.68, 2.954, 23.445], [2.676, 6.95, 21.848], [4.426, 6.899, 23.805], [2.678, 1.702, 21.864], [2.676, 8.196, 23.437], [2.623, 1.543, 19.622], [5.332, 0.562, 17.611], [9.677, 9.674, 22.055], [6.589, 2.791, 18.816], [6.179, 2.954, 23.446], [4.222, 0.379, 20.171], [4.238, 9.476, 18.77], [8.156, 10.895, 20.047], [1.878, 9.234, 16.813], [6.174, 6.954, 21.847], [2.945, 1.912, 13.658], [0.93, 5.537, 22.33], [2.677, 4.42, 22.048], [7.928, 9.342, 23.87], [0.928, 4.099, 23.864], [6.363, 5.836, 18.042], [9.677, 8.198, 23.438], [6.324, 8.947, 18.826], [4.259, 8.03, 20.08], [2.254, 8.256, 18.521], [1.1, 5.588, 20.138], [2.599, 10.762, 18.023], [0.381, 4.473, 18.645], [4.428, 10.789, 22.346], [8.971, 1.624, 17.882], [9.68, 6.95, 21.851], [2.882, 5.646, 15.896], [7.929, 10.79, 22.348], [6.179, 4.425, 22.051], [7.929, 1.657, 23.823], [2.678, 2.952, 23.446], [0.928, 10.789, 22.346], [9.681, 4.42, 22.046], [7.931, 5.536, 22.327], [0.931, 1.655, 23.822], [4.426, 9.34, 23.866], [9.778, 1.64, 19.774], [4.429, 1.654, 23.821], [4.111, 6.506, 17.636], [8.828, 6.535, 15.048], [7.703, 5.849, 20.186], [4.538, 5.626, 20.152], [6.179, 9.678, 22.058], [7.931, 4.099, 23.86], [6.178, 1.706, 21.864], [6.177, 8.196, 23.437], [8.259, 9.873, 16.712], [10.506, 7.392, 14.706], [10.472, 7.565, 12.733], [4.427, 5.536, 22.329], [2.677, 9.675, 22.055], [0.992, 2.676, 18.896], [9.679, 1.701, 21.865], [0.878, 0.511, 20.236], [7.926, 6.902, 23.801], [3.662, 2.897, 18.654], [2.833, 6.553, 19.497], [4.881, 4.571, 16.64], [1.842, 5.364, 17.653], [4.427, 4.097, 23.862], [8.603, 2.716, 16.053], [7.343, 10.822, 18.224], [6.051, 7.082, 19.794], [2.686, 3.72, 15.243], [4.286, 6.382, 14.674], [6.813, 2.12, 16.29], [6.64, 6.174, 14.245], [4.706, 10.509, 15.731], [5.408, 6.728, 14.015], [9.419, 0.989, 15.334], [9.324, 10.262, 15.942], [7.821, 5.616, 14.718], [4.022, 8.928, 16.697], [1.738, 7.476, 15.834], [0.046, 5.011, 12.438], [5.272, 7.737, 13.03], [10.396, 9.303, 15.81], [3.245, 2.599, 14.83], [9.161, 4.36, 17.374], [5.142, 2.718, 17.424], [8.07, 4.282, 14.838], [1.218, 5.065, 13.195], [1.136, 5.609, 14.446], [5.146, 5.648, 17.444]]}, "run_times": ["melt and quench of 2 cells with the learned potential PET-MAD, 64 runs (165 atoms): 3,891 to 7,274 s each on 4 vCPUs (AMD EPYC).", "r²SCAN relaxation, 127 runs (165 atoms): 132 to 909 s each on 16 vCPUs (AMD EPYC, Intel Xeon).", "HSE06 single point, 4 runs (165 atoms): 714 to 772 s each on 16 vCPUs (Intel Xeon)."]}